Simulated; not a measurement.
{"formula": "C6H6Br2Cl2CuN4", "space_group": "C2/c", "property": "Bader charges", "method": {"name": "r²SCAN+rVV10, with Bader's analysis of the density", "program": "our DFT code", "known_error": "In our tests on over 100 crystals, our DFT code's and VASP's mean charges of an element differed by 0.01 e in the median, and by about 0.3 e at most, in perchlorates, where our DFT code's match a calculation with all the electrons."}, "notes": ["Sites are numbered by element in the order of the structure's list, and are given only where an element's atoms differ by 0.05 e or more.", "A Bader charge is not an oxidation state: in a salt it's usually smaller, and in an alloy it also counts how the atoms share the space.", "Our own script averages the atoms' charges, and gives any maximum of the density on a bond between two like atoms of a non-metal or metalloid to those atoms.", "The remaining notes are on the crystal's structure and ground state.", "r²SCAN binds monovalent Cu in halides too weakly against divalent Cu and the metal, by 0.3 to 0.5 eV for each Cu atom in our tests against measurement. So it makes the real CuCl, CuBr and CuI unstable, and halides with less Cu too stable.", "Without a U, the gap in r²SCAN+rVV10 of a compound with moments on an open d shell can be several times too narrow.", "r²SCAN+rVV10 can choose the wrong magnetic order, or give one to a crystal that really has none."], "values": {"mean_charges_e": {"Cu": 0.96, "C": 0.7, "N": -1.3, "H": 0.26, "Br": -0.57, "Cl": -0.15}, "charges_of_unlike_sites_e": {"C1": 1.27, "C2": 0.38, "C3": 0.43, "N1": -1.33, "N2": -1.28, "H1": 0.51, "H2": 0.13, "H3": 0.13}, "mean_basin_volumes_Å3": {"Cu": 13.6, "C": 9.5, "N": 13.1, "H": 5.3, "Br": 37.6, "Cl": 29.9}}, "structure": {"cell": {"a": 8.092, "b": 12.46, "c": 11.583, "beta": 90.01}, "sites": [["Cu", "4e", 0, 0.1349, 0.25], ["C", "8f", 0.0223, 0.2605, 0.0409], ["C", "8f", 0.1061, 0.1744, 0.5973], ["C", "8f", 0.1135, 0.1157, 0.498], ["N", "8f", 0.0202, 0.2661, 0.5706], ["N", "8f", 0.0328, 0.1708, 0.4115], ["H", "8f", 0.0105, 0.3273, 0.8751], ["H", "8f", 0.1544, 0.1594, 0.6824], ["H", "8f", 0.1711, 0.0392, 0.4827], ["Br", "8f", 0.223, 0.4312, 0.7763], ["Cl", "8f", 0.1228, 0.3598, 0.1116]], "relaxed_in": "r²SCAN+rVV10", "starting_structure": "a measured one from the Crystallography Open Database"}, "ground_state": {"method": "r²SCAN+rVV10", "program": "our DFT code", "energy_above_hull_meV_per_atom": 232, "magnetic_order": "antiferromagnetic"}, "notes_on_the_results": {"notes": ["The remaining notes are on the crystal's structure and ground state.", "Its volume ends 7% smaller than in the measured structure from which it began. The calculation leaves out thermal and zero-point expansion."]}, "run_times": {"this_property": ["Our DFT code, r²SCAN+rVV10 single point with Bader charges (84 atoms, 48 k-points, spin-polarised): 4.3 min on 16 vCPUs (Intel Xeon)."]}}